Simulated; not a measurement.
{"formula": "ScCrF6", "space_group": "Fm-3m", "property": "orbital make-up of the electronic states", "method": {"name": "r²SCAN+U (U = 1 eV on Cr), with Löwdin's projections of the states", "program": "our DFT code", "known_error": "In our tests on eleven compounds of Cr to Ni, VASP's U, which acts on other orbitals than our DFT code's, gave the d states 1 to 9 points more of the valence edge, in one made the lowest empty state another band's, and moved the d states' centre up by up to 0.4 eV and the anion's p down by up to 0.6 in the five where those were compared, while another choice of orbitals often changes a share by 10 to 60% of itself."}, "notes": ["Our DFT code projects the states on free atoms' orbitals, made orthogonal by Löwdin's method, and our own script averages over energy, so counts and shares are approximate.", "A shell's centre is the mean energy of the middle 80% of its filled states, over all its element's atoms, and its marks are the means around their 10% and 90% points. Its count includes its share of the bonds, so a formally empty shell has one too.", "What a shell has below the lowest energy that is counted, as in the 2s bands of N, O and F, is left out, so its count can be short.", "Energies are from the valence-band top, and states are counted down to −12 eV. A shell may have gaps between its marks, so its centre is a mean and needn't be a level. Weight in a distant band can pull a mark far out, and the centre too.", "The U lowers the filled states of the shell that it acts on and raises the empty ones, so these figures depend on its size.", "The shares of the highest filled and the lowest empty state are means over any states that are degenerate with them. Those within 0.3 eV can differ, since a flatter band nearby can outweigh that state.", "The rest of the states lies in shells that aren't named, such as most elements' outer s, or in no orbital, as between the atoms. Most metals' empty p shells aren't projected on, so their neighbours' counts and shares take in part of that weight.", "The d shell of Sc is wide enough to take in part of the neighbours' states, so its weight in the filled states can be too high.", "The remaining notes are on the crystal's structure and ground state.", "In our tests on five chlorides and bromides, the gap in r²SCAN with a U was up to 1.5 eV too narrow. We have tested no fluoride, whose gap may be several eV too narrow.", "r²SCAN+U can choose the wrong magnetic order, or give one to a crystal that really has none."], "caution": "The crystal's structure or ground state is in some doubt; see the notes after the results.", "structure": {"cell": {"a": 7.832}, "sites": [["Sc", "4a", 0, 0, 0], ["Cr", "4b", 0.5, 0.5, 0.5], ["F", "24e", 0.2567, 0, 0]], "relaxed_in": "r²SCAN+U (U = 1 eV on Cr)", "starting_structure": "a calculated one, made by putting other elements into a structure from the Materials Project or the Crystallography Open Database and relaxing it with the learned potential PET-OMat"}, "values": {"filled_shells": {"Sc 3d": {"electrons_per_atom": 1.0, "centre_eV": -4.3, "lower_mark_eV": -5.5, "upper_mark_eV": -2.7}, "Cr 3d": {"electrons_per_atom": 3.8, "centre_eV": -2.08, "lower_mark_eV": -5.1, "upper_mark_eV": -0.1}, "F 2p": {"electrons_per_atom": 5.6, "centre_eV": -3.6, "lower_mark_eV": -5.2, "upper_mark_eV": -2.4}}, "shares_within_0.3_eV_of_the_valence_band_top_percent": {"Cr 3d": 68, "F 2p": 28, "Sc 3d": 1, "the rest": 3}, "shares_within_0.3_eV_of_the_conduction_band_bottom_percent": {"Cr 3d": 71, "F 2p": 12, "Sc 3d": 8, "the rest": 10}, "shares_of_the_highest_filled_state_percent": {"Cr 3d": 66, "F 2p": 32, "the rest": 2}, "shares_of_the_lowest_empty_state_percent": {"Cr 3d": 69, "Sc 3d": 13, "F 2p": 8, "the rest": 11}}, "ground_state": {"method": "r²SCAN+U", "program": "our DFT code", "energy_above_hull_meV_per_atom": 7, "magnetic_order": "antiferromagnetic"}, "notes_on_the_results": {"notes": ["The remaining notes are on the crystal's structure and ground state.", "The crystal lies 7 meV per atom above another structure of this formula, one from our own calculations in space group R-3."]}, "run_times": {"this_property": ["Our DFT code, r²SCAN+U single point with density of states (16 atoms, 100 k-points, 700-point k-mesh for the density of states, spin-polarised): 27 s on 16 vCPUs (AMD EPYC)."]}}